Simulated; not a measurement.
{"formula": "BaSrCaSeO6", "space_group": "F-43m", "property": "effective masses", "method": {"name": "r²SCAN without spin–orbit coupling or phonons, as the bare bands' conductivity masses, averaged over each edge's carriers at 300 K", "program": "The DFT code and BoltzTraP2 26.3.1", "known_error": "In our tests against HSE06 with spin–orbit coupling, r²SCAN's mean masses were 8% off for the electrons of 12 semiconductors and 13% off for the holes of nine, which were mostly too light."}, "notes": ["The distance to the next band is the least at one k-point, among the states within 0.1 eV of the edge.", "The remaining notes are on the crystal's structure and ground state.", "The gap in r²SCAN is typically 20 to 30% too narrow, by our tests."], "caution": "The crystal's structure or ground state is in some doubt; see the notes after the results.", "structure": {"cell": {"a": 8.111}, "sites": [["Ba", "4a", 0, 0, 0], ["Sr", "4b", 0.5, 0.5, 0.5], ["Ca", "4c", 0.25, 0.25, 0.25], ["Se", "4d", 0.75, 0.75, 0.75], ["O", "24g", 0.5273, 0.25, 0.25]], "relaxed_in": "r²SCAN", "starting_structure": "a calculated one from the Materials Project"}, "values": {"electron_mass_mₑ": 0.57, "electron_density_of_states_mass_mₑ": 0.55, "effective_density_of_conduction_states_at_300_K_per_cm3": 1e+19, "conduction_bottom_at": "Γ", "distance_to_the_next_conduction_band_eV": 2.31, "hole_mass_mₑ": 2.5, "hole_density_of_states_mass_mₑ": 7.2, "effective_density_of_valence_states_at_300_K_per_cm3": 4.9e+20, "valence_top_at": "Γ", "distance_to_the_next_valence_band_eV": 0.0}, "ground_state": {"method": "r²SCAN", "program": "dft", "energy_above_hull_meV_per_atom": 10, "magnetic_order": "none"}, "notes_on_the_results": {"notes": ["Three bands meet at the valence top.", "The remaining notes are on the crystal's structure and ground state.", "Learned potentials relaxed some other structures of this formula and put them higher, and DFT didn't calculate them, so one may still be lower."]}, "run_times": {"this_property": ["r²SCAN single point with band energies, 3 runs (10 atoms, 4×4×4 k-mesh): from 9 s (bands at 20 k-points) to 21 s (bands at 108 k-points) on 4 vCPUs (AMD EPYC), summing to 45 s.", "r²SCAN single point with band energies, 2 runs (10 atoms, 4×4×4 k-mesh, bands at 320 k-points): 7 to 11 s each on 16 vCPUs (AMD EPYC).", "BoltzTraP2, band interpolation and Boltzmann transport (10 atoms, 4 bands, 215 irreducible k-points): 5 s on 4 vCPUs (Intel Xeon).", "Together these used 8.1 vCPU-minutes."]}}